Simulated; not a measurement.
{"formula": "V5MnRu4", "space_group": "P4/mmm", "property": "magnetic ground state among collinear orders", "method": {"name": "r²SCAN", "program": "dft", "known_error": "On metals of V to Ni other than oxides and halides in our tests, it told rightly whether a magnet has a net moment or is an antiferromagnet in 82 of 96, made strong magnets' net moments 14% too large on average, and gave moments to 13 of 22 that have no magnetic order. Its competing phases and elements may have used any of our builds. Put on one zero, their energies agreed within 0.13 meV per atom in nine of ten, but about one magnetic run in fifty ended in another state."}, "notes": ["The moments are spins alone, and a site's is that within a sphere whose radius is about 0.4 of its atom's shortest bond.", "A label such as V1 counts that element's sites, in the structure's order.", "The polarisation is averaged over about 0.1 eV.", "Moments that are too large can reverse the polarisation's sign, as they do in iron.", "In our tests r²SCAN made most magnetic metals' net moments too large, a few by over half. A weak moment can be several times too large, and even a large one may not be real."], "caution": "Some of these results are doubtful; see the notes after them.", "values": {"magnetic_order": "ferrimagnetic", "kind_of_order_is_decided_in_this_method": true, "net_moment_μB_per_formula_unit": 2.65, "magnetisation_T": 0.23, "site_moments_μB": {"V1": 0.85, "V2": 0.86, "V3": 1.46, "Mn": -2.54, "Ru1": -0.2, "Ru2": -0.31}, "spin_polarisation_at_fermi_level_percent": 58, "list_of_orders": [{"order": "the ground state's order (spins opposed in all of the Mn–V3 pairs at 2.56 Å, none of the V1–V1 pairs at 2.99 Å and none of the V3–V3 pairs at 2.99 Å)", "energy_meV_per_magnetic_atom": 0}, {"order": "spins opposed in half of the V1–V1 pairs at 2.99 Å (0.6 μB on only 3/5 of the V and no moment on Mn)", "energy_meV_per_magnetic_atom": 79}, {"order": "spins opposed in all of the V1–V1 pairs at 2.99 Å and all of the V3–V3 pairs at 2.99 Å (0.3 μB on V and no moment on Mn)", "energy_meV_per_magnetic_atom": 83}]}, "structure": {"cell": {"a": 2.99, "c": 14.945}, "sites": [["V", "1a", 0, 0, 0], ["V", "2g", 0, 0, 0.2017], ["V", "2g", 0, 0, 0.4036], ["Mn", "1d", 0.5, 0.5, 0.5], ["Ru", "2h", 0.5, 0.5, 0.0998], ["Ru", "2h", 0.5, 0.5, 0.3003]], "relaxed_in": "r²SCAN", "starting_structure": "a calculated one from the Alexandria database"}, "ground_state": {"method": "r²SCAN", "program": "dft", "energy_above_hull_meV_per_atom": 55}, "notes_on_the_results": {"notes": ["By their coarse meshes of k-points, the list's energies can be several meV off.", "Spins are opposed in all of the Mn–V3 pairs at 2.56 Å and in none of the V3–V3 pairs at 2.88 Å.", "This is the lowest state found from 42 collinear starts. The list's distances and energies, per V or Mn atom, are from rougher runs with fewer k-points, on the structure relaxed from parallel spins. Some spins of a parallel start turned over by themselves, so there is no relaxed parallel state to compare with. The list leaves out further states, from +84 up."]}}